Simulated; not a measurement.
{"formula": "KOsCl6", "space_group": "C2/c", "property": "altermagnetism and spin splitting", "method": {"name": "r²SCAN+rVV10", "program": "dft", "known_error": "Its classing of a given order agreed with a second analysis for all 137 antiferromagnets in our tests, so it is as sure as the calculated order and structure."}, "notes": ["The values leave out spin–orbit coupling.", "The remaining notes are on the crystal's structure and ground state.", "Without a U, the gap in r²SCAN+rVV10 of a compound with moments on an open d shell can be several times too narrow.", "With spin–orbit coupling a gap in r²SCAN+rVV10 is usually too narrow, so it needn't be nearer the real one than the gap without.", "The magnetic orders were compared without spin–orbit coupling, which is strong on Os, and can change which is lowest.", "r²SCAN+rVV10 can choose the wrong magnetic order, or give one to a crystal that really has none."], "caution": "The crystal's structure or ground state is in some doubt; see the notes after the results.", "values": {"is_altermagnet": false, "largest_spin_moment_within_a_sphere_μB": 1.62, "best_other_order_less_best_altermagnet_meV_per_magnetic_atom": -11}, "structure": {"cell": {"a": 9.671, "b": 8.374, "c": 10.647, "beta": 94.34}, "sites": [["K", "4e", 0, 0.5119, 0.25], ["Os", "4c", 0.25, 0.25, 0], ["Cl", "8f", 0.0286, 0.1813, 0.9262], ["Cl", "8f", 0.1875, 0.5164, 0.0091], ["Cl", "8f", 0.1931, 0.2097, 0.2053]], "relaxed_in": "r²SCAN+rVV10", "starting_structure": "a calculated one from the Alexandria database"}, "ground_state": {"method": "r²SCAN+rVV10", "program": "dft", "energy_above_hull_meV_per_atom": 11, "magnetic_order": "antiferromagnetic"}, "notes_on_the_results": {"notes": ["In the calculated order, spins are opposed in all of the Os–Os pairs at 6.40 Å and in all at 6.77 Å. The real crystal's pattern can be another.", "It isn't an altermagnet, since a translation takes one spin's atoms to the other's, which makes the two spins' bands the same at every k-point. Of the orders that were searched, the best altermagnet lies 11 meV per Os higher. That compares the best order of each sort on the structure and k-points of the search's rougher runs, and so leaves out what each gains by relaxing.", "The remaining notes are on the crystal's structure and ground state.", "The crystal lies 11 meV per atom above another structure of this formula, one from our own calculations in space group C2/c too but with its atoms arranged differently.", "The ground state's band edges weren't searched for again with spin–orbit coupling, so its gap with that may be too wide."]}}